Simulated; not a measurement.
{"formula": "TaRuAs", "space_group": "F-43m", "property": "relaxed structure and formation energy", "method": {"name": "r²SCAN", "program": "dft", "known_error": "On compounds other than oxides and halides in our tests, it missed measured formation enthalpies by 0.06 eV per atom and volumes by 1.6% on average. Its competing phases and elements may have used any of our builds. Put on one zero, their energies agreed within 0.13 meV per atom in nine of ten, but about one magnetic run in fifty ended in another state."}, "notes": ["A learned potential took the relaxation's first steps, and DFT finished it. No distortion of lower symmetry was looked for, except any that an order of spins or orbitals brings, so the crystal may be unstable against one.", "The values with spin–orbit coupling rest on a further run, with no atom moved. All the others leave it out.", "In our tests the cohesive energies of 22 transition metals missed by 0.4 eV per atom on average, and a compound carries its elements' errors in proportion.", "The formation energy is relative to bcc Ta, hcp Ru and black As (not its usual form)."], "values": {"formation_energy_eV_per_atom": -0.523, "energy_above_hull_meV_per_atom": 0, "cohesive_energy_eV_per_atom": 6.23, "band_gap_eV": 0.88, "gap_is_direct": false, "least_direct_gap_eV": 1.35, "density_g_per_cm3": 11.35, "volume_Å3_per_atom": 17.41, "magnetic_order": "none", "formation_energy_with_spin_orbit_eV_per_atom": -0.52, "band_gap_with_spin_orbit_eV": 0.86, "least_direct_gap_with_spin_orbit_eV": 1.32, "dimensions_of_bonding": 3, "is_polar": false, "nearest_neighbours_Å": {"Ru–As": 2.57, "Ta–Ru": 2.57}, "neighbours": {"Ta": "4 Ru at 2.57 Å and 6 As at 2.97 Å", "Ru": "4 As at 2.57 Å and 4 Ta at 2.57 Å [RuAs₄ tetrahedron]", "As": "4 Ru at 2.57 Å and 6 Ta at 2.97 Å"}, "lowest_mixture_of_other_formulas": [{"formula": "Ta2Ru5As", "space_group": "Pbam", "share_of_atoms": 0.485, "formation_energy_eV_per_atom": -0.406, "structure_is_by_analogy": true}, {"formula": "TaAs", "space_group": "I4_1md", "share_of_atoms": 0.424, "formation_energy_eV_per_atom": -0.636, "structure_is_from": "the Materials Project"}, {"formula": "RuAs2", "space_group": "Pnnm", "share_of_atoms": 0.091, "formation_energy_eV_per_atom": -0.451, "structure_is_from": "the Materials Project"}], "energy_above_that_mixture_meV_per_atom": -15}, "structure": {"cell": {"a": 5.934}, "sites": [["Ta", "4a", 0, 0, 0], ["Ru", "4c", 0.25, 0.25, 0.25], ["As", "4b", 0.5, 0.5, 0.5]], "relaxed_in": "r²SCAN", "before_relaxation": {"source": "a calculated one from the Alexandria database", "space_group": "F-43m", "cell": {"a": 5.973}, "sites": [["Ta", "4a", 0, 0, 0], ["Ru", "4c", 0.25, 0.25, 0.25], ["As", "4b", 0.5, 0.5, 0.5]]}}, "notes_on_the_results": {"notes": ["The hull is built from a list of measured and predicted phases of these elements, in the same method. Most of those were relaxed by a learned potential and then loosely by DFT, which in a few left the potential's cell as it was. Where a further search of such a phase's structure and magnetic order ended lower and lowers the hull, that result counts.", "Through its 6 As, Ta shares faces with 4 Ru, edges with 12 Ta, and corners with 6 Ta (Ta–As–Ta 180°) and 12 Ru. Through its 4 As, Ru shares faces with 4 Ta, and corners with 12 Ta and 12 Ru (Ru–As–Ru 109°).", "Learned potentials relaxed some other structures of this formula and put them higher, and DFT didn't calculate them. The nearest is in space group Pnma, and is estimated to lie about 65 meV per atom higher.", "The relaxed crystal is itself among the listed phases, one built by analogy with a form of TaRuSb.", "No moments survive from a start with parallel spins.", "The band gap is indirect, from L to X. The least direct gap lies at Γ.", "At its size, the gap in r²SCAN is typically 20 to 40% too narrow, by our tests, and can be under half the real one."]}, "run_times": {"relaxation_and_ground_state": ["The learned potential PET-MAD, first guess at the structure, which DFT may not use (3 atoms): 21 s on 4 vCPUs (AMD EPYC).", "r²SCAN single point, 3 runs (3 atoms): from 5 s (6×6×6 k-mesh) to 6 s (9×9×9 k-mesh) on 4 vCPUs (AMD EPYC), summing to 17 s.", "r²SCAN relaxation (3 atoms, 7×7×7 k-mesh, 3 steps): 7 s on 4 vCPUs (AMD EPYC).", "r²SCAN single point with band energies, 2 runs (3 atoms, 432 k-points): 4 s (bands at 21 k-points) and 8 s (bands at 97 k-points) on 4 vCPUs (AMD EPYC).", "r²SCAN+SOC single point with band energies (3 atoms, 6×6×6 k-mesh, bands at 7 k-points): 5 s on 4 vCPUs (AMD EPYC).", "Together these used 4.1 vCPU-minutes."]}}